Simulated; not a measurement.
{"material": "amorphous SiO₂/largely crystalline HfO₂ with an oxide layer of 75% Be and 25% Ga", "family": "dipole layers between amorphous silica and largely crystalline hafnia", "design": {"dopant": "Ga", "codopant": "Be", "share": 75}, "added_cations_1e14_per_cm2": {"Be": 5.44, "Ga": 1.81}, "method": "Learned potentials made this structure. NEP89 quenched the two films, and PET-MAD relaxed them, and then, with every mass set to 25 u, melted the middle of the stack at 5000 K, held it at 3200 K for 4.5 ps, cooled it to 1400 K in 9 ps and then to 100 K, and relaxed it. r²SCAN at 500 eV (PAW, Γ point, dipole correction) then relaxed it for up to 12 steps, towards 0.12 eV/Å. Atoms tagged 0 stayed where the potentials put them, and those tagged 2 moved as one body. The undoped stacks' and crystalline oxides' values were calculated beforehand in the DFT code, with the same PAW files. A threshold shift is the vacuum step of a blank, which is the same stack with a layer of HfO₂, less this stack's.", "check_against_measurements": "This method missed its check: for six elements, differences between mean shifts were 0.32 V off, where 0.25 was allowed and predicting no change gives 0.44. That supports a large change's direction, and not its size. The other quantities are unchecked. No measured shift was compared for Be. No measured shift was compared for Ga.", "limits": "There is no silicon channel, gate metal or fixed charge, and the layer was put at the interface by hand. The potentials have no explicit long-range electrostatics. PET-MAD's energies favour large dipoles more than r²SCAN's do, so it probably exaggerates differences between layers. The slab's free faces can set its gap. The melt's height is fixed by an assumed volume for each oxide, which the added thickness mostly repeats.", "note": "This is one small glass. Its step scatters from glass to glass by 0.6 to 1.2 V, depending on the layer, so only the mean of many is a prediction. A state's shares are as the DFT code divides it among the atoms, and another division would give other shares.", "zero_of_the_shifts": "The blank only adds HfO₂ to HfO₂, which should shift nothing, yet its vacuum step lies 0.26 ± 0.05 V from that of the stack with no layer, for an unknown cause. So the zero of these shifts is unsure by about that much, and those from the blank were mostly more negative than the measured ones.", "threshold_shift_of_all_cells_V": {"mean": 0.144, "standard_error": 0.078, "cells": 127, "mean_from_the_stack_with_no_layer": 0.412}, "r2SCAN": {"vacuum_step_hafnia_less_silica_eV": -1.533, "slab_gap_eV": 3.648, "highest_filled_state_shares": {"Si": 0.03, "O": 0.95, "Hf": 0.0, "Ga": 0.0, "Be": 0.02}, "lowest_empty_state_shares": {"Si": 0.0, "O": 0.41, "Hf": 0.57, "Ga": 0.0, "Be": 0.01}, "threshold_shift_V": 1.136, "largest_force_left_eV_per_angstrom": 0.251, "dopants": {"Be": {"effective_coordination_number": 3.21, "oxygen_bond_angstrom": 1.556, "share_of_its_oxygens_on_Si": 0.38, "share_of_its_oxygens_on_Hf": 0.69}, "Ga": {"effective_coordination_number": 3.77, "oxygen_bond_angstrom": 1.825, "share_of_its_oxygens_on_Si": 0.57, "share_of_its_oxygens_on_Hf": 0.29}}, "Si_O_Si_bridges": 38, "oxygens_on_one_Si": 20, "O_O_bonds": 0}, "structure_from_the_learned_potentials": {"cell_angstrom": [10.5, 10.5, 29.0], "elements": "Si O O Si Si Si Si O O Si Si O Si O O O O O O Si O O Si O O O O Si O Si O Si O O O O O O Si O O O Si O Si O Si Si O Si O Si Si O O Si O O O O O O O Si O Si O O O O O O O O O O Hf O O O O O O Hf Hf O Hf Hf Hf Hf O Hf O O Hf Hf Hf O O O O O O Hf Hf O O O O O O O Hf O O Hf O O O O O Hf O Hf O O O O O O O Hf O Hf O Hf Hf O O O Hf O Hf Hf Ga Ga O Be Be O Be O O Be O Be O O Be O O", "tags": "11100111110010101000110110011010100010101011100001110010100110110111010111121121121111111211121121112122112111212211122121112212122112112111221111111111111111111", "positions_angstrom": [[7.18, 9.506, 12.546], [4.748, 4.976, 10.511], [3.344, 5.74, 12.621], [3.596, 3.694, 6.724], [5.059, 10.08, 8.543], [5.331, 3.959, 14.656], [9.826, 1.126, 15.168], [8.26, 10.376, 11.705], [5.763, 9.36, 11.824], [9.294, 3.836, 17.877], [6.963, 6.134, 8.311], [6.933, 4.547, 8.601], [9.553, 9.689, 10.95], [4.485, 0.013, 5.333], [10.007, 10.201, 15.979], [4.47, 0.942, 7.847], [0.29, 9.811, 12.037], [0.477, 1.61, 7.99], [4.698, 9.013, 7.396], [1.615, 8.083, 7.182], [5.993, 6.351, 12.199], [10.286, 5.873, 9.408], [4.222, 6.594, 6.676], [1.968, 0.418, 13.572], [8.153, 3.388, 10.839], [10.227, 4.294, 7.333], [6.672, 10.283, 8.71], [4.252, 9.756, 11.488], [0.514, 1.982, 15.98], [5.058, 1.201, 6.33], [1.019, 1.816, 11.395], [3.952, 9.093, 5.932], [9.96, 0.202, 9.781], [4.401, 7.62, 5.396], [2.312, 8.982, 5.973], [0.42, 6.954, 7.11], [8.314, 1.579, 15.506], [8.428, 6.353, 7.608], [4.412, 3.556, 9.818], [5.656, 6.439, 7.419], [9.492, 8.245, 10.349], [4.059, 3.789, 8.271], [0.732, 0.754, 12.592], [3.188, 3.03, 10.782], [7.241, 3.235, 9.54], [4.502, 2.638, 5.879], [7.608, 0.792, 7.811], [0.862, 3.185, 7.808], [8.03, 2.126, 8.682], [7.288, 6.853, 11.374], [8.7, 6.002, 11.405], [1.58, 3.2, 10.736], [9.959, 5.845, 7.849], [2.048, 3.235, 6.707], [1.986, 5.072, 16.748], [10.395, 0.1, 8.244], [6.921, 6.954, 9.768], [1.39, 3.783, 9.234], [3.802, 5.15, 6.075], [3.151, 8.769, 12.056], [4.125, 0.75, 12.17], [8.996, 0.065, 7.382], [10.072, 1.304, 13.587], [4.785, 5.289, 12.096], [0.916, 9.347, 7.983], [3.489, 0.989, 13.621], [5.752, 2.654, 9.944], [4.215, 9.831, 9.876], [6.688, 1.162, 6.495], [1.11, 4.68, 14.52], [2.917, 7.122, 7.591], [5.789, 2.489, 15.134], [4.319, 0.16, 14.797], [1.375, 3.84, 19.174], [9.226, 7.598, 19.844], [6.877, 0.315, 23.667], [0.306, 0.404, 17.688], [6.333, 5.053, 15.388], [8.807, 6.091, 22.027], [9.067, 10.435, 19.04], [0.275, 6.987, 15.89], [10.071, 4.051, 21.286], [8.849, 4.19, 13.637], [7.179, 10.253, 18.761], [8.336, 5.017, 15.244], [6.473, 1.388, 17.764], [3.419, 9.111, 15.874], [3.929, 5.959, 16.804], [0.386, 2.486, 20.342], [5.404, 5.891, 22.536], [6.222, 3.676, 19.107], [5.664, 2.453, 20.821], [0.738, 6.252, 18.708], [3.717, 9.482, 22.495], [4.54, 8.33, 18.909], [10.479, 5.955, 20.667], [7.743, 7.669, 21.321], [2.168, 10.396, 16.954], [6.993, 9.954, 14.101], [3.143, 7.724, 17.466], [6.789, 4.892, 23.51], [7.773, 3.799, 17.203], [0.509, 7.592, 21.791], [5.637, 9.934, 22.476], [10.084, 7.455, 17.751], [6.522, 8.529, 19.6], [7.551, 2.758, 21.577], [6.536, 6.044, 20.692], [4.01, 2.231, 19.672], [3.944, 7.364, 20.441], [2.129, 2.554, 21.412], [8.113, 6.918, 14.848], [2.881, 0.626, 21.239], [6.202, 7.962, 22.647], [3.3, 2.464, 16.993], [7.028, 5.506, 18.857], [0.486, 9.039, 18.569], [6.522, 0.347, 20.859], [4.763, 4.178, 21.513], [4.753, 9.937, 17.42], [3.65, 6.623, 23.039], [3.053, 4.178, 20.35], [3.507, 5.165, 18.647], [6.808, 7.633, 16.076], [8.685, 9.348, 21.938], [10.029, 0.883, 21.382], [0.914, 7.142, 13.069], [9.041, 2.478, 23.616], [7.24, 9.458, 16.829], [1.977, 5.717, 21.004], [4.597, 1.369, 22.063], [3.483, 0.926, 18.145], [1.574, 0.974, 19.323], [8.319, 1.007, 22.497], [8.124, 6.739, 17.46], [10.314, 9.375, 20.664], [8.443, 4.134, 22.712], [9.811, 2.396, 18.426], [8.988, 4.858, 19.131], [3.95, 4.54, 15.332], [2.6, 7.75, 21.794], [1.595, 9.681, 21.543], [6.534, 0.712, 15.586], [2.207, 3.221, 15.556], [9.236, 4.31, 11.881], [1.599, 5.454, 12.93], [4.839, 7.596, 15.528], [9.662, 6.781, 10.379], [2.077, 8.275, 12.961], [2.091, 8.482, 14.59], [1.804, 5.098, 18.3], [3.216, 2.519, 14.011], [5.327, 4.068, 13.053], [6.707, 2.878, 17.886], [5.638, 6.645, 17.801], [0.726, 5.434, 15.876], [0.742, 4.306, 11.702], [7.775, 8.03, 12.371], [0.834, 7.594, 14.578], [3.836, 10.044, 19.786], [9.968, 4.61, 16.602]]}, "structure_after_r2SCAN": {"cell_angstrom": [10.5, 10.5, 29.0], "elements": "Si O O Si Si Si Si O O Si Si O Si O O O O O O Si O O Si O O O O Si O Si O Si O O O O O O Si O O O Si O Si O Si Si O Si O Si Si O O Si O O O O O O O Si O Si O O O O O O O O O O Hf O O O O O O Hf Hf O Hf Hf Hf Hf O Hf O O Hf Hf Hf O O O O O O Hf Hf O O O O O O O Hf O O Hf O O O O O Hf O Hf O O O O O O O Hf O Hf O Hf Hf O O O Hf O Hf Hf Ga Ga O Be Be O Be O O Be O Be O O Be O O", "tags": "11100111110010101000110110011010100010101011100001110010100110110111010111121121121111111211121121112122112111212211122121112212122112112111221111111111111111111", "positions_angstrom": [[7.412, 9.715, 12.649], [4.917, 5.021, 10.496], [3.448, 5.793, 12.568], [3.596, 3.694, 6.724], [5.059, 10.08, 8.543], [5.638, 4.262, 14.703], [10.075, 1.309, 15.283], [8.674, 10.45, 11.97], [6.064, 10.177, 11.944], [9.75, 4.381, 17.845], [6.963, 6.134, 8.311], [6.933, 4.547, 8.601], [9.86, 9.758, 11.062], [4.485, 0.013, 5.333], [10.43, 10.468, 16.221], [4.47, 0.942, 7.847], [0.694, 9.989, 11.998], [0.477, 1.61, 7.99], [4.698, 9.013, 7.396], [1.615, 8.083, 7.182], [6.003, 6.505, 12.183], [10.254, 5.894, 9.416], [4.222, 6.594, 6.676], [2.188, 0.713, 13.672], [8.186, 3.46, 10.829], [10.227, 4.294, 7.333], [6.672, 10.283, 8.71], [4.509, 10.099, 11.534], [0.743, 2.33, 15.914], [5.058, 1.201, 6.33], [1.057, 2.044, 11.511], [3.952, 9.093, 5.932], [10.01, 0.217, 9.793], [4.401, 7.62, 5.396], [2.312, 8.982, 5.973], [0.42, 6.954, 7.11], [8.553, 1.721, 15.601], [8.428, 6.353, 7.608], [4.466, 3.624, 9.812], [5.656, 6.439, 7.419], [9.771, 8.285, 10.561], [4.059, 3.789, 8.271], [0.93, 0.922, 12.674], [3.22, 3.256, 10.816], [7.258, 3.244, 9.542], [4.502, 2.638, 5.879], [7.608, 0.792, 7.811], [0.862, 3.185, 7.808], [8.03, 2.126, 8.682], [7.29, 6.949, 11.336], [8.708, 6.118, 11.454], [1.617, 3.375, 10.768], [9.959, 5.845, 7.849], [2.048, 3.235, 6.707], [2.398, 5.768, 16.61], [10.395, 0.1, 8.244], [6.96, 7.008, 9.733], [1.39, 3.783, 9.234], [3.802, 5.15, 6.075], [3.676, 8.965, 12.256], [4.056, 1.109, 11.993], [8.996, 0.065, 7.382], [10.231, 1.293, 13.688], [4.894, 5.352, 12.079], [0.916, 9.347, 7.983], [3.657, 1.393, 13.518], [5.768, 2.666, 9.955], [4.349, 9.848, 9.945], [6.688, 1.162, 6.495], [1.238, 5.158, 14.496], [2.917, 7.122, 7.591], [5.999, 2.825, 15.345], [4.67, 0.59, 14.547], [1.849, 4.604, 19.134], [9.744, 8.272, 19.745], [7.445, 1.011, 23.575], [0.915, 1.071, 17.7], [6.675, 5.353, 15.368], [9.374, 6.788, 21.935], [9.623, 11.072, 18.993], [0.554, 7.525, 15.834], [10.639, 4.747, 21.194], [9.02, 4.278, 13.635], [7.738, 10.906, 18.76], [8.702, 5.304, 15.185], [6.755, 1.977, 17.902], [3.77, 9.633, 15.76], [4.4, 6.532, 16.637], [0.947, 3.176, 20.289], [5.972, 6.588, 22.445], [6.695, 4.395, 18.977], [6.219, 3.164, 20.716], [1.16, 6.974, 18.55], [4.285, 10.179, 22.403], [5.09, 8.955, 18.761], [11.042, 6.639, 20.536], [8.311, 8.366, 21.229], [2.707, 10.977, 16.898], [7.285, 9.901, 14.315], [3.665, 8.344, 17.383], [7.357, 5.589, 23.419], [8.287, 4.175, 17.095], [1.077, 8.288, 21.699], [6.205, 10.63, 22.385], [10.512, 8.286, 17.637], [7.043, 9.186, 19.568], [8.118, 3.454, 21.485], [7.084, 6.735, 20.617], [4.55, 2.906, 19.577], [4.496, 8.054, 20.311], [2.696, 3.251, 21.32], [8.486, 7.183, 14.738], [3.449, 1.322, 21.148], [6.77, 8.658, 22.555], [3.268, 3.083, 17.085], [7.532, 6.228, 18.776], [1.102, 9.708, 18.626], [7.09, 1.043, 20.768], [5.33, 4.874, 21.422], [5.24, 10.612, 17.06], [4.218, 7.319, 22.947], [3.596, 4.878, 20.216], [3.983, 5.822, 18.506], [7.287, 8.226, 15.855], [9.253, 10.045, 21.846], [10.597, 1.579, 21.29], [1.238, 7.505, 13.02], [9.609, 3.175, 23.524], [7.646, 9.96, 16.934], [2.545, 6.414, 20.912], [5.165, 2.065, 21.971], [4.091, 1.603, 18.025], [2.155, 1.646, 19.289], [8.887, 1.703, 22.406], [8.618, 7.427, 17.381], [10.894, 10.055, 20.599], [9.011, 4.83, 22.62], [10.375, 3.004, 18.429], [9.419, 5.438, 19.044], [4.267, 4.91, 15.322], [3.168, 8.446, 21.703], [2.163, 10.378, 21.451], [6.705, 0.983, 15.657], [2.424, 3.785, 15.487], [9.261, 4.409, 11.854], [1.681, 5.751, 12.82], [5.276, 8.1, 15.414], [9.724, 6.831, 10.421], [2.512, 8.477, 13.008], [2.47, 8.745, 14.606], [2.242, 5.821, 18.171], [3.347, 2.893, 13.991], [5.547, 4.217, 13.088], [7.113, 3.47, 17.814], [6.11, 7.264, 17.681], [1.033, 6.016, 15.871], [0.793, 4.54, 11.679], [7.67, 8.202, 12.254], [1.148, 7.978, 14.514], [4.412, 10.716, 19.6], [10.413, 5.085, 16.551]]}, "run_times": ["melt and quench of 2 cells with the learned potential PET-MAD, 64 runs (161 atoms): 1,880 to 5,848 s each on 4 vCPUs (AMD EPYC, Intel Xeon).", "r²SCAN relaxation, 127 runs (161 atoms): 128 to 845 s each on 16 vCPUs (AMD EPYC, Intel Xeon).", "HSE06 single point, 4 runs (161 atoms): 317 to 617 s each on 16 vCPUs (AMD EPYC)."]}